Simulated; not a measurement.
{"subject": "Diffusion of one Cu adatom on one layer of pseudomorphic Ru on W(110)", "series": ["Adatoms on one layer of pseudomorphic Ru on W(110), in which the adatom changes", "Cu adatoms on W(110), with a pseudomorphic cap beneath them, in which the cap changes"], "substrate": "The cell has Ru₁₆W₄₈ and one adatom, in 10.93 × 10.93 Å at 109°, and is 22.2 Å high. It was cut from the bcc crystal (a = 3.154 Å in PBEsol), with close-packed rows along x, and its lowest 32 atoms are held. The added element's arrangement is a chosen model, begun on the sites that continue the metal's own stacking, and wasn't compared with others, such as mixed, clustered or misfitted ones. The clean slab was relaxed in each semilocal method, also from one random shake, after which it distorted by up to 0.23 Å in PBEsol (which lowers the cell by 0.62 eV) and by up to 0.24 Å in RPBE (which lowers the cell by 0.57 eV). Each method keeps its own lowest structure, and the others' began from r²SCAN+rVV10's. The lowest site's slab was also relaxed without its adatom. That found nothing lower in PBEsol and RPBE. It ended under that clean slab, by 2.40 eV in r²SCAN+rVV10 (with atoms moved by up to 0.7 Å). So there adsorption energies count from that reconstructed layer, which this cell's size may select, and whose arrangement the site may or may not share. The clean surface's other values, the changes from it and the names of places are of the first structure. No other reconstruction was tried, whatever the real face does.", "method": {"PBEsol": "Plane-wave PAW in the DFT code, with a cutoff of 420 eV (the middle of a smooth one), 3 × 3 k-points centred on Γ, Gaussian smearing of 0.15 eV extrapolated to zero, and a dipole correction. Sites and saddles were run without spin, unless a test of each found a lower magnetic state. Each site and saddle is converged to 0.03 eV/Å on DFT's own forces, and each saddle's DFT curvature along its path is negative or nearly zero, unless a doubt says otherwise. Forces had an SCF tolerance of 1e-6 eV an atom, which is looser than the default. Each energy had the default, and the program's search for lower electronic states. In a magnetic slab that search keeps the order of the slab's moments.", "r²SCAN+rVV10": "Converged in the same way at its own lattice constant (+0.2%), with a cutoff of 450 eV. PBEsol's points didn't give its barriers, so it had a search of its own, from those paths.", "RPBE": "Converged in the same way at its own lattice constant (+1.4%), with a cutoff of 420 eV. PBEsol's points didn't give its barriers, so it had a search of its own, from those paths.", "search": "The learned potential PET-MAD-S v1.6.0 and then PET-OMat-S v1.0.0, corrected to this case's 199 PBEsol points, proposed the structures. From 15 unlike places it found 7 sites and traced 34 paths between sites, and 6 exchanges with one surface atom, of which DFT followed the lowest if it came within about 0.6 eV of the hops. Every energy here is DFT's, but which sites a saddle joins, and the stability of each point in other directions, rest on that corrected potential.", "left_out": "The energies have no zero-point or thermal part, and no spin–orbit coupling. The cell is neutral, and the surface has no defects but those named."}, "known_errors": ["No measurement on a strained, capped, alloyed or partly covered metal was compared. Against 87 measured barriers on flat faces, mostly of metals, r²SCAN+rVV10's median error is 26% (0.08 eV), more often too high than too low, which misses our mark of 20%. Between cases that share an adatom or a substrate and differ by over 0.1 eV, it has the right order in 169 of 186 pairs, with a mean error of 47% of the mean difference. The measurements have errors too, and those of different laboratories sometimes differ severalfold. On the 67 that all three have, the median errors are 25% in r²SCAN+rVV10, 26% in PBEsol and 19% in RPBE.", "Against 26 measured adsorption energies of metal atoms, nearly all on metals, r²SCAN+rVV10's median error is 26% (0.53 eV; always guessing the measured median gives 15%), and it binds too strongly in 21. That misses our mark of 10%.", "A harder search from other starts, begun on another potential, was made for 24 random cases of this sort. It changed none of 31 barriers by over 0.03 eV, and 2 more had a value in only one of the searches. Rearranged structures are only met by chance, and it met one over 0.1 eV below the usual search's lowest in 1 of those cases. In one its lowest site was 1.6 eV (20%) higher.", "In 15 random cases on flat metals, two more layers with a finer k-mesh and more vacuum changed barriers by a mean of 0.01 eV (2% of their mean size) and at most 0.03 eV, and adsorption energies by a mean of 0.04 eV (1% or less of their mean size) and at most 0.14 eV. In 1 case the larger cell gave no barrier. In one more the two cells' lowest sites were unlike structures, 2.8 eV apart.", "In 11 random cases on flat metals, a wider cell changed barriers by a mean of 0.01 eV (3% of their mean size) and at most 0.07 eV, and adsorption energies by a mean of 0.04 eV (1% of their mean size) and at most 0.11 eV. In one more the two cells' lowest sites were unlike structures, 1.1 eV apart."], "meanings": "An adsorption energy is from the clean slab and the free atom, and is negative where the atom binds. A barrier for hopping is the highest saddle on the lowest route that was found from the adatom's lowest site to a copy of it, less that site's energy. A structure counts as rearranged, and not as a site, if an atom of the slab has left its place, or if the adatom lies over 2 Å below where it would touch the slab from above (by covalent radii). In an exchange the adatom takes a surface atom's place, and that atom becomes the adatom. Its barrier also counts from the lowest site.", "doubts": ["Some of these results are doubtful; see the notes after them."], "energies_eV": {"barrier for hopping, in the easiest direction": {"PBEsol": 0.635, "r²SCAN+rVV10": 0.708, "RPBE": 0.478}, "barrier for exchange with a surface atom": {"PBEsol": 1.013}, "adsorption energy": {"PBEsol": -3.621, "r²SCAN+rVV10": -3.622, "RPBE": -2.688}}, "not_found": ["The barrier for exchange with a surface atom isn't given in r²SCAN+rVV10, as r²SCAN+rVV10's lowest route slides a whole endless row of the surface, which only so small a cell allows. That route's top lies 0.99 eV above the site."], "agreement_between_methods": ["The barrier for hopping spans 0.230 eV among these 3 methods, or 38% of their mean size.", "The adsorption energy spans 0.934 eV among these 3 methods, or 28% of their mean size.", "They agree on the sign of each energy that more than one of them gives."], "rates_per_second": {"about": "At 25, 100, 250 and 400 °C, for crossing one copy of that saddle from the site that its barrier counts from, by transition-state theory with no tunnelling or recrossing. Every method takes PBEsol's prefactors, which treat the adatom alone, on a held slab, as a quantum harmonic oscillator. The prefactors haven't been checked against measurements, and an error of 0.1 eV in a barrier changes a rate 49-fold at 25 °C and 5.6-fold at 400 °C.", "hopping, in the easiest direction": {"prefactor": "4.1e12, 4.1e12, 4.1e12, 4.1e12 (from vibrations of 3.3, 4.8 and 4.8 THz at the site, and 3.4 and 5.5 THz across the saddle)", "PBEsol": "7.6e1, 1.1e4, 3.1e6, 7.2e7", "r²SCAN+rVV10": "4.4e0, 1.1e3, 6.2e5, 2.0e7", "RPBE": "3.4e4, 1.4e6, 1.0e8, 1.1e9", "fastest_over_slowest": "7.7e3, 1.3e3, 1.6e2, 53"}, "exchange with a surface atom": {"prefactor": "4.1e12, 4.1e12, 4.1e12, 4.1e12 (assumed to be that for hopping in the easiest direction, so these rates may be tenfold off or more)", "PBEsol": "3.1e-5, 8.5e-2, 7.1e2, 1.1e5"}}, "routes_in_PBEsol": {"barrier for hopping, in the easiest direction": "Routes of this height span the whole plane. On the corrected potential one of them has 8 moves, of 0.9, 2.0, 0.1, 2.0, 2.1, 0.1, 2.1 and 0.9 Å, and advances by (-3.6, -5.1) Å. A move of under 0.3 Å is the surface's own rearrangement, such as a dimer's flip.", "barrier for exchange with a surface atom": "On the corrected potential the Ru atom that is pushed out ends 2.8 Å from where the adatom was, across [001]."}, "sites_and_saddles_in_PBEsol": {"lowest site": {"place": "a long bridge (the lattice's own site)", "nearest_neighbours_A": "2 Ru at 2.45, 1 Ru at 2.54, 1 Ru at 2.67", "height_over_the_clean_slab's_outermost_atom_A": 1.52, "most_displaced_atom_of_the_slab": "Ru, by 0.42 Å", "adatom's_Bader_charge_e": -0.03, "adatom's_Hirshfeld_moment_muB": 0.0, "change_in_the_work_function_eV": -0.03, "atoms_around_the_adatom_A": "Cu 0.00 0.00 0.00; Ru 1.02 1.66 -1.48; Ru -1.23 -1.52 -1.48; Ru 1.67 -1.19 -1.49; Ru -1.79 1.26 -1.54; W 0.36 -0.26 -3.45; Ru 0.04 -3.87 -1.58; Ru 3.66 1.26 -1.58"}, "saddle of the hop": {"energy_over_the_lowest_site_eV": 0.635, "place": "0.3 Å from a short bridge", "nearest_neighbours_A": "1 Ru at 2.43, 1 Ru at 2.45", "height_over_the_clean_slab's_outermost_atom_A": 1.92, "most_displaced_atom_of_the_slab": "Ru, by 0.34 Å", "adatom's_Bader_charge_e": -0.02, "adatom's_Hirshfeld_moment_muB": 0.0, "change_in_the_work_function_eV": -0.1, "adatom's_rough_share_of_the_motion_along_the_path": 0.95, "atoms_around_the_adatom_A": "Cu 0.00 0.00 0.00; Ru 1.42 0.07 -1.98; Ru -1.46 0.32 -1.94; Ru -0.73 -2.33 -1.88; Ru 0.12 2.51 -1.90; Ru 1.93 -2.61 -1.92; W -0.15 1.12 -3.95"}, "saddle of the exchange": {"energy_over_the_lowest_site_eV": 1.013, "nearest_neighbours_A": "1 W at 2.55, 1 Ru at 2.57, 1 Ru at 2.63, 1 Ru at 2.64, 1 W at 2.69, 1 Ru at 2.74, 1 Ru at 2.78, 1 W at 3.05", "height_over_the_clean_slab's_outermost_atom_A": 0.17, "most_displaced_atom_of_the_slab": "Ru, by 2.31 Å, with its neighbours 1 Ru at 2.32, 1 Ru at 2.33, 1 Ru at 2.43, 1 Cu at 2.57, 1 W at 2.83 Å", "adatom's_Bader_charge_e": -0.1, "adatom's_Hirshfeld_moment_muB": 0.0, "change_in_the_work_function_eV": 0.15, "adatom's_rough_share_of_the_motion_along_the_path": 0.11, "atoms_around_the_adatom_A": "Cu 0.00 0.00 0.00; W 1.18 0.55 -2.19; Ru 1.39 -2.04 0.71; Ru -2.50 -0.76 -0.23; Ru -1.09 2.40 -0.16; W -1.57 0.55 -2.12; Ru 1.64 2.18 -0.20; Ru 2.76 -0.22 -0.14; W -0.71 -2.03 -2.16; Ru -0.38 -3.34 -0.04; W 2.03 -2.01 -2.05; W 0.23 3.10 -2.21"}, "end of the exchange": {"nearest_neighbours_A": "1 Ru at 2.58, 2 W at 2.63, 2 Ru at 2.73, 2 Ru at 2.75, 1 W at 2.78, 1 W at 3.14", "height_over_the_clean_slab's_outermost_atom_A": 0.05, "most_displaced_atom_of_the_slab": "Ru, by 2.73 Å, with its neighbours 1 Ru at 2.39, 2 Ru at 2.40, 1 Cu at 2.58 Å", "place": "in the place of the atom that it pushed out", "adatom's_Bader_charge_e": -0.09, "adatom's_Hirshfeld_moment_muB": 0.0, "change_in_the_work_function_eV": -0.19, "atoms_around_the_adatom_A": "Cu 0.00 0.00 0.00; Ru 1.78 -1.25 1.39; W -0.72 -1.53 -2.02; W 1.20 1.19 -2.02; Ru 0.44 -2.69 0.02; Ru 2.69 0.49 0.02; Ru -1.05 2.54 -0.12; Ru -2.74 0.15 -0.12; W -1.50 1.07 -2.08; W 2.01 -1.41 -1.96; Ru -2.23 -2.56 -0.04; Ru 1.68 2.96 -0.04; Ru 3.37 -2.37 0.01"}, "other site 1": {"energy_over_the_lowest_site_eV": 0.088, "place": "1.3 Å from a short bridge", "nearest_neighbours_A": "1 Ru at 2.46, 1 Ru at 2.49, 1 Ru at 2.50, 1 Ru at 2.60", "height_over_the_clean_slab's_outermost_atom_A": 1.48, "most_displaced_atom_of_the_slab": "Ru, by 0.47 Å", "adatom's_Bader_charge_e": -0.04, "adatom's_Hirshfeld_moment_muB": 0.0, "change_in_the_work_function_eV": 0.05, "atoms_around_the_adatom_A": "Cu 0.00 0.00 0.00; Ru 0.95 1.80 -1.37; Ru -1.10 -1.70 -1.46; Ru 1.84 -0.96 -1.40; Ru -1.93 0.92 -1.48; W 0.41 -0.41 -3.39; Ru 3.54 1.19 -1.51; W -0.49 2.17 -3.40; Ru -3.68 -1.28 -1.48"}, "other site 2": {"energy_over_the_lowest_site_eV": 0.088, "nearest_neighbours_A": "1 Ru at 2.46, 1 Ru at 2.49, 1 Ru at 2.50, 1 Ru at 2.60", "height_over_the_clean_slab's_outermost_atom_A": 1.48, "most_displaced_atom_of_the_slab": "Ru, by 0.82 Å", "adatom's_Bader_charge_e": -0.04, "adatom's_Hirshfeld_moment_muB": 0.0, "change_in_the_work_function_eV": 0.05, "atoms_around_the_adatom_A": "Cu 0.00 0.00 0.00; Ru -1.38 -1.50 -1.37; Ru 1.24 1.59 -1.46; Ru 1.51 -1.42 -1.39; Ru -1.51 1.51 -1.48; W 0.53 -0.26 -3.39; Ru 0.06 -3.73 -1.51; W -2.21 -0.27 -3.40; Ru -0.02 3.89 -1.49"}, "other site 3": {"energy_over_the_lowest_site_eV": 0.601, "place": "a threefold site", "nearest_neighbours_A": "2 Ru at 2.52, 1 Ru at 2.59", "height_over_the_clean_slab's_outermost_atom_A": 2.02, "most_displaced_atom_of_the_slab": "Ru, by 0.29 Å", "adatom's_Bader_charge_e": 0.0, "adatom's_Hirshfeld_moment_muB": 0.0, "change_in_the_work_function_eV": -0.11, "atoms_around_the_adatom_A": "Cu 0.00 0.00 0.00; Ru -0.21 -1.51 -2.00; Ru 1.36 0.70 -2.00; Ru -1.35 0.93 -2.00; Ru 2.50 -1.78 -2.07; Ru -2.95 -1.77 -2.07; Ru 0.70 3.38 -2.07"}}, "in_the_other_searches": {"r²SCAN+rVV10": {"lowest site": {"place": "a short bridge", "nearest_neighbours_A": "2 Ru at 2.45, 1 Ru at 2.54, 1 Ru at 2.68", "size_of_the_adatom's_moment_muB": 0.0}, "saddle of the easiest hop": {"place": "a short bridge", "nearest_neighbours_A": "1 Ru at 2.42, 1 Ru at 2.43", "size_of_the_adatom's_moment_muB": 0.0}}, "RPBE": {"lowest site": {"nearest_neighbours_A": "2 Ru at 2.53, 1 Ru at 2.61, 1 Ru at 2.76", "size_of_the_adatom's_moment_muB": 0.0}, "saddle of the easiest hop": {"nearest_neighbours_A": "2 Ru at 2.58, 1 Ru at 2.59", "size_of_the_adatom's_moment_muB": 0.0}}}, "clean_surface": {"work_function_eV": {"PBEsol": 4.49, "r²SCAN+rVV10": 4.58, "RPBE": 4.2}, "top_layer's_d_band_centre_from_the_Fermi_level_eV": {"PBEsol": {"Ru": -1.17}}, "largest_Hirshfeld_moment_of_an_atom_muB": {"PBEsol": 0.0, "r²SCAN+rVV10": 1.06, "RPBE": 0.0}}, "free_atom": {"moment_muB": {"PBEsol": 1.0, "r²SCAN+rVV10": 1.0, "RPBE": 1.0}}, "notes_on_the_results": {"doubts": ["The search in r²SCAN+rVV10 ended with a site or path that DFT hadn't converged and that might change a barrier.", "r²SCAN+rVV10 converged on a lower saddle than the one given, which the search's last paths don't include, so it may have missed a lower route.", "The separate search in RPBE gave a lower barrier for hopping in the easiest direction. Its saddle isn't quite PBEsol's, so the difference may be a missed path's, and not the functional's.", "The clean slab is magnetic in r²SCAN+rVV10 (up to 1.06 μB on an atom), but not in PBEsol and RPBE. That magnetism may be an error of the functional, which its values then carry.", "The clean slab takes another structure in PBEsol and RPBE than in r²SCAN+rVV10, so their values are for unlike surfaces."]}, "run_times": ["r²SCAN+rVV10 relaxation of a bulk metal in the DFT code (1 atoms): 9 s on 8 vCPUs (AMD EPYC).", "r²SCAN+rVV10 relaxation of a clean slab (64 atoms): 1,320 s on 16 vCPUs (AMD EPYC).", "PBEsol relaxation of a bulk metal in the DFT code (1 atoms): 8 s on 8 vCPUs (AMD EPYC).", "PBEsol relaxation of a clean slab, 2 runs (64 atoms): 107 to 221 s each on 16 vCPUs (AMD EPYC).", "search for sites and paths on the learned potential PET-MAD-S v1.6.0 (65 atoms): 1,825 s on 8 vCPUs (AMD EPYC).", "PBEsol single points that steer the search in the DFT code, 22 runs (65 atoms): 77 to 395 s each on 16 vCPUs (AMD EPYC, AMD EPYC 9755, Intel Xeon, Intel Xeon 6975P-C).", "search for sites and paths on the learned potential PET-OMat-S v1.0.0, corrected to the DFT points so far, 52 runs (65 atoms): 210 to 4,248 s each on 16 vCPUs (AMD EPYC, Intel Xeon).", "PBEsol points that settle a minimum, and its search for lower states, in the DFT code, 8 runs (65 atoms): 241 to 840 s each on 16 vCPUs (AMD EPYC, Intel Xeon).", "PBEsol points that settle a saddle, and its search for lower states, in the DFT code, 14 runs (65 atoms): 168 to 961 s each on 16 vCPUs (AMD EPYC, Intel Xeon).", "PBEsol single point of a clean slab, with the search for lower states, in the DFT code (64 atoms): 272 s on 16 vCPUs (Intel Xeon).", "PBEsol states of a free atom in the DFT code (1 atoms): 11 s on 8 vCPUs (AMD EPYC).", "PBEsol single points for the adatom's vibrations in the DFT code, 2 runs (65 atoms): 249 to 255 s each on 16 vCPUs (AMD EPYC, Intel Xeon).", "r²SCAN+rVV10 single point of a clean slab, with the search for lower states, in the DFT code (64 atoms): 518 s on 16 vCPUs (AMD EPYC).", "r²SCAN+rVV10 states of a free atom in the DFT code (1 atoms): 31 s on 8 vCPUs (AMD EPYC).", "r²SCAN+rVV10 points that settle a saddle, and its search for lower states, in the DFT code, 26 runs (65 atoms): 881 to 8,254 s each on 16 vCPUs (AMD EPYC, AMD EPYC 9755, Intel Xeon, Intel Xeon 6975P-C, Intel Xeon Platinum 8488C).", "r²SCAN+rVV10 points that settle a minimum, and its search for lower states, in the DFT code, 11 runs (65 atoms): 857 to 2,731 s each on 16 vCPUs (AMD EPYC, AMD EPYC 9755, Intel Xeon, Intel Xeon 6975P-C).", "r²SCAN+rVV10 single points that steer the search in the DFT code, 36 runs (65 atoms): 187 to 1,192 s each on 16 vCPUs (AMD EPYC, AMD EPYC 9755, Intel Xeon, Intel Xeon 6975P-C, Intel Xeon Platinum 8488C).", "r²SCAN+rVV10 single points that steer the search in the DFT code, 43 runs (65 atoms): 15 to 30 s each on one H100.", "RPBE relaxation of a bulk metal in the DFT code (1 atoms): 7 s on 8 vCPUs (AMD EPYC).", "RPBE relaxation of a clean slab, 2 runs (64 atoms): 190 to 278 s each on 16 vCPUs (AMD EPYC).", "RPBE single point of a clean slab, with the search for lower states, in the DFT code (64 atoms): 397 s on 16 vCPUs (Intel Xeon 6975P-C).", "RPBE states of a free atom in the DFT code (1 atoms): 11 s on 8 vCPUs (AMD EPYC).", "RPBE points that settle a saddle, and its search for lower states, in the DFT code, 11 runs (65 atoms): 86 to 1,928 s each on 16 vCPUs (AMD EPYC, Intel Xeon, Intel Xeon Platinum 8488C).", "RPBE points that settle a minimum, and its search for lower states, in the DFT code, 5 runs (65 atoms): 252 to 861 s each on 16 vCPUs (AMD EPYC, AMD EPYC 9755, Intel Xeon 6975P-C).", "RPBE single points that steer the search in the DFT code, 5 runs (65 atoms): 90 to 486 s each on 16 vCPUs (AMD EPYC, AMD EPYC 9755, Intel Xeon).", "search for sites and paths on the learned potential PET-OMat-S v1.0.0, corrected to the DFT points so far, 5 runs (65 atoms): 202 to 707 s each on 8 vCPUs (AMD EPYC).", "PBEsol points that settle a saddle, and its search for lower states, in the DFT code (65 atoms): 44 s on one H100.", "PBEsol single points for the adatom's vibrations in the DFT code (65 atoms): 18 s on one H100.", "r²SCAN+rVV10 points that settle a minimum, and its search for lower states, in the DFT code, 8 runs (65 atoms): 53 to 132 s each on one H100.", "r²SCAN+rVV10 points that settle a saddle, and its search for lower states, in the DFT code, 23 runs (65 atoms): 58 to 128 s each on one H100.", "RPBE single points that steer the search in the DFT code, 7 runs (65 atoms): 9 to 18 s each on one H100.", "RPBE points that settle a saddle, and its search for lower states, in the DFT code, 7 runs (65 atoms): 40 to 57 s each on one H100.", "RPBE points that settle a minimum, and its search for lower states, in the DFT code, 2 runs (65 atoms): 34 to 37 s each on one H100.", "PBEsol points that settle a minimum, and its search for lower states, in the DFT code (65 atoms): 41 s on one H100.", "PBEsol relaxation of a clean slab (64 atoms): 22 s on one H100.", "PBEsol single point of a clean slab, with the search for lower states, in the DFT code (64 atoms): 27 s on one H100.", "r²SCAN+rVV10 relaxation of a clean slab (64 atoms): 21 s on one H100.", "r²SCAN+rVV10 single point of a clean slab, with the search for lower states, in the DFT code (64 atoms): 35 s on one H100.", "RPBE relaxation of a clean slab (64 atoms): 13 s on one H100.", "RPBE single point of a clean slab, with the search for lower states, in the DFT code (64 atoms): 21 s on one H100."]}